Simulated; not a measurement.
{"formula": "Y3BiO7", "space_group": "P-1", "property": "point defect", "of": {"defect": "O vacancy", "site": ["O", "2i", 0.4545, 0.3624, 0.6555]}, "method": {"name": "HSE06 supercell at one k-point, with the atoms held where r²SCAN left them after a search in PBEsol, and corrected for its size", "program": "VASP 6.6.1, with our DFT code for the band gap and the permittivities, and pydefect 0.10.1 for the correction", "known_error": "Seven anion vacancies' levels were 0.5 eV from measured ones on average."}, "notes": ["In such a compound of Bi, HSE06's gap may be too wide as well as too narrow, and the levels' depths err with it.", "The remaining notes are on the crystal's structure and ground state.", "The gap in r²SCAN is typically 20 to 30% too narrow, by our tests."], "caution": "Some of these results are doubtful; see the notes after them.", "values": {"host_band_gap_eV": 3.05, "stable_charges": [2, 0], "further_charges_may_be_stable": true, "transition_levels": [{"charges": "+2/0", "above_valence_band_eV": 1.78, "below_conduction_band_eV": 1.27}]}, "structure": {"cell": {"a": 6.497, "b": 6.488, "c": 7.643, "alpha": 73.1, "beta": 89.69, "gamma": 81.3}, "sites": [["Y", "2i", 0.2651, 0.4768, 0.3869], ["Y", "2i", 0.271, 0.4629, 0.8827], ["Y", "2i", 0.462, 0.9944, 0.2516], ["Bi", "1a", 0, 0, 0], ["Bi", "1b", 0, 0, 0.5], ["O", "2i", 0.0672, 0.6517, 0.6206], ["O", "2i", 0.0741, 0.6708, 0.0366], ["O", "2i", 0.1209, 0.9013, 0.2754], ["O", "2i", 0.2964, 0.0712, 0.5145], ["O", "2i", 0.2996, 0.0759, 0.9517], ["O", "2i", 0.4436, 0.3515, 0.1671], ["O", "2i", 0.4545, 0.3624, 0.6555]], "relaxed_in": "r²SCAN", "starting_structure": "a guess, made by putting other elements into another crystal's structure, and relaxing or resizing it with learned potentials"}, "ground_state": {"method": "r²SCAN", "program": "our DFT code", "energy_above_hull_meV_per_atom": 0, "magnetic_order": "none"}, "notes_on_the_results": {"notes": ["Charges from +2 to 0 were calculated, in a supercell of 66 atoms whose images lie 9.9 Å apart. There, at one mean-value k-point, away from Γ, VASP relaxed eight defect structures with PBEsol, and then, with r²SCAN, the best at each charge that the defect held. A relaxation stops, often at its first step in the second functional, once it is predicted to gain under 4 meV more in the first or 8 meV in the second, and that gain is counted. One that runs out of steps may have up to 50 meV left. The size correction (after Kumagai and Oba) uses a static permittivity of 15 to 21 by axis. Of three sites it is on the one that is lowest at a charge of +2, by 0.03 and 0.99 eV in PBEsol. Its other charges were started only there, and on another site its levels may differ. Of the seven sites that O has, only three were calculated.", "VASP then ran HSE06 on three of the defect's structures and on the perfect cell, with the atoms held. Those are the states that were stable in r²SCAN or might become so, and the hybrid hasn't tested any other charge. The valence-band top is the perfect cell's highest level, moved by r²SCAN's step from its k-point to the true top, and the gap of 3.0 eV is HSE06's by our DFT code. These values leave out spin–orbit coupling, which widens the ground state's gap by 0.04 eV.", "As the Fermi level rises through the gap, the defect's charge goes from +2 to 0. (+2/0) lies 1.78 eV above the valence-band top and 1.27 eV below the conduction-band bottom. It takes more than one electron at once (negative U), and there the charge +1 lies 0.23 eV higher. No negative state was found to be stable in the gap.", "Counting from the valence-band top, the study from r²SCAN's energies, in the same gap, has (+2/0) at 1.87 eV.", "At a charge of +2, its 4 nearest Y (at first 2.20 to 2.29 Å away) move by 0.1 to 0.4 Å outwards, and its nearest O (at first 2.65 Å away) moves about 0.3 Å inwards. At a charge of 0, its 4 nearest Y (at first 2.20 to 2.29 Å away) move by 0.1 to 0.4 Å outwards, and its nearest O (at first 2.65 Å away) moves about 0.25 Å inwards.", "No run was made at a negative charge, since the search stops where PBEsol shows no level of the defect's own for more electrons, so such a state isn't ruled out.", "The remaining notes are on the crystal's structure and ground state.", "Learned potentials relaxed some other structures of this formula and put them higher, and DFT didn't calculate them, so one may still be lower."]}, "run_times": {"this_property": ["Our DFT code, r²SCAN single point (22 atoms, 36 k-points): 11 s on 4 vCPUs (AMD EPYC).", "Our DFT code, HSE06 single point with band energies (22 atoms, 36 k-points, bands at 1 k-point): 3.3 min on 16 vCPUs (AMD EPYC).", "Our DFT code, r²SCAN single point with band energies (22 atoms, 75 k-points, bands at 4 k-points): 8 s on 16 vCPUs (AMD EPYC).", "Our DFT code, r²SCAN DFPT Γ-point phonons, permittivity and Born charges with their ground state (22 atoms, 60 k-points, further k-points of its own for the field's response): 93 s on 16 vCPUs (AMD EPYC).", "pydefect, finite-size charge corrections, 10 runs: 2 to 3 s each on 4 vCPUs (AMD EPYC), summing to 26 s.", "Its runs, timed or not, include those on the perfect crystal, and the semilocal search for the defect's structures."]}}